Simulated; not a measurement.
{"material": "amorphous AlPO₄ on SiGe₃", "family": "amorphous insulators on silicon, germanium and other cubic channels", "design": {"channel": "SiGe3", "host": "Al", "guest": "P", "share": 0.5, "nitrogen": 0}, "what": "one periodic stack of amorphous AlPO₄ and SiGe₃(001), with two interfaces", "formula": "Al23Ge64O108P23Si24", "method": "A stack is periodic, with two abrupt interfaces on SiGe₃(001), and has no native oxide, interlayer, hydrogen or fixed charge. The insulator has just enough extra anions to take the electrons of the faces' cut bonds. The channel is an unstrained, ordered cell of eight atoms, and not a random alloy. The insulator was melted and quenched between the faces by the learned potential PET-MAD, with every mass set to 25 u, under restraints that keep the channel whole, its back bonds free of anions, the anions apart and the film unpolarised. Then r²SCAN relaxed it for up to about eight steps at one k-point, with the channel's inner planes held, and lined up the two sides by the potentials at their atoms. The insulator's edges are medians over 6 cells of the glass alone, which PET-MAD quenched and r²SCAN relaxed. They are from PBE0 with 1/ε∞ of exact exchange, in one snapshot of PET-MAD's zero-point and 300 K vibrations. The channel's edges are HSE06's at r²SCAN's lattice, with the valence edge raised as spin–orbit coupling raises r²SCAN's. The code is our DFT code, but for the channel's lattice and spin–orbit shift and the glass's ε∞, which are VASP's.", "check_against_measurements": {"summary": "This method failed its check, against internal photoemission from one group on 12 channels and photoemission from seven groups on silicon. Between channels, a change in the insulator's conduction edge over the channel's valence edge was 0.68 eV off (root mean square), where 0.5 was allowed and predicting no change gives 0.70. A change of insulator was 0.69 eV off for electrons, against 0.64, and 0.87 for holes, against 0.92. Without silica, both were about twice as far off as predicting no change. Against internal photoemission, the conduction edges of insulators other than silica lay 0.5 eV too low on silicon, on average, and 0.5 eV too high on germanium. Barriers for holes were 0.7 eV too high on average, and Al₂O₃'s and HfO₂'s on silicon 0.9 to 2.3 eV too high. Nine of the alloy channels weren't compared, SiGe among them. The channel's gap, which the barrier for electrons subtracts, is unchecked, as are the density, the permittivity and the bonds.", "properties": {}}, "caveats": ["The potential feels no long-range field, and it sets where the ions near the interface end up, and so the interface's dipole. Melting eight pairs again in r²SCAN moved their mean barriers by up to 0.7 eV, and the standard errors leave that out.", "A stack has a gap if r²SCAN gives it over 0.3 eV at its one k-point. The others are averaged in, and the mean is unsound if they are the majority.", "By our own rule, a cell is partly crystallised if its cations' strongest Bragg peak is over half a perfect crystal's. Glassy ones have 0.15 to 0.4 of it, and some lie between.", "The hybrid's gaps of these glasses can miss those of real films by about 2 eV either way. Silica's is 9.9 eV against a measured 8.9 (Afanas'ev and Stesmans, 2000)."], "this_stack": {"electron_barrier_ev": 3.553, "hole_barrier_ev": 4.694, "r2scan_gap_at_one_k_point_ev": 0.335}, "mean_of_all_stacks": {"electron_barrier_ev": 3.928, "hole_barrier_ev": 4.32, "percent_with_a_gap": 50.0}, "partly_crystallised": false, "strongest_bragg_peak_of_the_cations": 0.19, "mean_atom_of_the_channel_faces": {"bonds_to_insulator_anions": 1.938, "bonds_to_insulator_cations": 0.062, "bonds_along_the_face": 0.125, "share_with_under_four_bonds": 0.062}, "largest_force_left_ev_angstrom": 0.212, "quench_ps": 14.4, "structure_from_learned_potential": {"lattice_angstrom": [[11.229, 0.0, 0.0], [0.0, 11.229, 0.0], [0.0, 0.0, 34.129]], "sites_fractional": [["Ge", 0.009, 0.0279, 0.4091], ["Ge", 0.2303, 0.2458, 0.4082], ["Ge", 0.0354, 0.5324, 0.4084], ["Ge", 0.2466, 0.7419, 0.4191], ["Ge", 0.5043, 0.0152, 0.4053], ["Ge", 0.713, 0.2401, 0.415], ["Ge", 0.5055, 0.5242, 0.4031], ["Ge", 0.7168, 0.7254, 0.4145], ["Ge", 0.3689, 0.1292, 0.3666], ["Ge", 0.3674, 0.6418, 0.3674], ["Ge", 0.867, 0.1389, 0.371], ["Ge", 0.8699, 0.6273, 0.3731], ["Si", 0.1318, 0.3896, 0.3666], ["Si", 0.1325, 0.8811, 0.3747], ["Si", 0.6254, 0.383, 0.369], ["Si", 0.6257, 0.8733, 0.3702], ["Si", 0.2462, 0.9972, 0.3296], ["Si", 0.2559, 0.5054, 0.3278], ["Si", 0.7499, 0.0005, 0.331], ["Si", 0.7543, 0.4999, 0.33], ["Ge", 0.0018, 0.2578, 0.3299], ["Ge", 0.0018, 0.756, 0.3326], ["Ge", 0.5017, 0.2558, 0.3289], ["Ge", 0.5025, 0.7569, 0.3282], ["Ge", 0.1264, 0.1236, 0.2879], ["Ge", 0.3736, 0.3764, 0.2879], ["Ge", 0.1264, 0.6236, 0.2879], ["Ge", 0.3736, 0.8764, 0.2879], ["Ge", 0.6264, 0.1236, 0.2879], ["Ge", 0.8736, 0.3764, 0.2879], ["Ge", 0.6264, 0.6236, 0.2879], ["Ge", 0.8736, 0.8764, 0.2879], ["Ge", 0.0014, 0.9986, 0.2458], ["Ge", 0.2486, 0.2514, 0.2458], ["Ge", 0.0014, 0.4986, 0.2458], ["Ge", 0.2486, 0.7514, 0.2458], ["Ge", 0.5014, 0.9986, 0.2458], ["Ge", 0.7486, 0.2514, 0.2458], ["Ge", 0.5014, 0.4986, 0.2458], ["Ge", 0.7486, 0.7514, 0.2458], ["Ge", 0.3736, 0.1236, 0.2047], ["Ge", 0.3736, 0.6236, 0.2047], ["Ge", 0.8736, 0.1236, 0.2047], ["Ge", 0.8736, 0.6236, 0.2047], ["Si", 0.1264, 0.3764, 0.2047], ["Si", 0.1264, 0.8764, 0.2047], ["Si", 0.6264, 0.3764, 0.2047], ["Si", 0.6264, 0.8764, 0.2047], ["Si", 0.2486, 0.9986, 0.1645], ["Si", 0.2486, 0.4986, 0.1645], ["Si", 0.7486, 0.9986, 0.1645], ["Si", 0.7486, 0.4986, 0.1645], ["Ge", 0.0014, 0.2514, 0.1645], ["Ge", 0.0014, 0.7514, 0.1645], ["Ge", 0.5014, 0.2514, 0.1645], ["Ge", 0.5014, 0.7514, 0.1645], ["Ge", 0.1264, 0.1236, 0.1234], ["Ge", 0.3736, 0.3764, 0.1234], ["Ge", 0.1264, 0.6236, 0.1234], ["Ge", 0.3736, 0.8764, 0.1234], ["Ge", 0.6264, 0.1236, 0.1234], ["Ge", 0.8736, 0.3764, 0.1234], ["Ge", 0.6264, 0.6236, 0.1234], ["Ge", 0.8736, 0.8764, 0.1234], ["Ge", 0.0002, 0.0026, 0.0811], ["Ge", 0.2523, 0.2449, 0.0826], ["Ge", 0.0105, 0.4967, 0.0827], ["Ge", 0.248, 0.7502, 0.0804], ["Ge", 0.5136, 0.9945, 0.081], ["Ge", 0.7489, 0.2472, 0.0836], ["Ge", 0.5008, 0.5002, 0.0775], ["Ge", 0.7497, 0.7499, 0.0791], ["Ge", 0.3831, 0.1175, 0.0437], ["Ge", 0.367, 0.629, 0.0332], ["Ge", 0.8525, 0.1085, 0.0415], ["Ge", 0.8887, 0.6239, 0.0415], ["Si", 0.1249, 0.363, 0.0424], ["Si", 0.1321, 0.8823, 0.0414], ["Si", 0.6395, 0.3737, 0.0409], ["Si", 0.642, 0.8868, 0.0348], ["Si", 0.2699, 0.9933, 0.0028], ["Si", 0.2583, 0.4189, 0.9915], ["Si", 0.7751, 0.9376, 0.9792], ["Si", 0.809, 0.4534, 0.0097], ["Ge", 0.9504, 0.2792, 0.0105], ["Ge", 0.0056, 0.7645, 0.9978], ["Ge", 0.4959, 0.257, 0.0024], ["Ge", 0.4758, 0.7928, 0.9984], ["P", 0.6098, 0.2549, 0.4991], ["O", 0.9057, 0.0347, 0.6366], ["O", 0.8925, 0.4185, 0.6504], ["O", 0.6975, 0.3549, 0.6153], ["O", 0.8351, 0.4457, 0.7479], ["Al", 0.1543, 0.9194, 0.8369], ["O", 0.6253, 0.4558, 0.9159], ["O", 0.4968, 0.3205, 0.489], ["Al", 0.4503, 0.9454, 0.8701], ["P", 0.7578, 0.439, 0.6422], ["O", 0.7748, 0.7846, 0.4566], ["P", 0.0374, 0.149, 0.872], ["O", 0.6509, 0.283, 0.5399], ["Al", 0.7433, 0.5984, 0.8653], ["P", 0.36, 0.3352, 0.7972], ["O", 0.091, 0.8389, 0.6501], ["O", 0.1084, 0.1477, 0.4292], ["O", 0.3031, 0.479, 0.5092], ["Al", 0.7904, 0.1623, 0.9188], ["O", 0.3757, 0.3101, 0.7528], ["O", 0.8569, 0.4702, 0.4993], ["O", 0.9849, 0.4411, 0.8017], ["O", 0.6114, 0.2328, 0.73], ["O", 0.2471, 0.1111, 0.5721], ["O", 0.0842, 0.4888, 0.5089], ["Al", 0.0028, 0.7223, 0.6293], ["P", 0.0059, 0.4559, 0.6181], ["O", 0.4091, 0.1513, 0.6812], ["O", 0.5736, 0.1191, 0.4964], ["P", 0.0649, 0.2237, 0.7247], ["O", 0.0852, 0.6621, 0.8048], ["O", 0.1913, 0.3344, 0.55], ["O", 0.4141, 0.7871, 0.868], ["O", 0.8673, 0.7397, 0.6528], ["O", 0.3214, 0.7749, 0.4623], ["O", 0.5265, 0.7445, 0.9499], ["O", 0.4769, 0.3015, 0.8861], ["O", 0.962, 0.9315, 0.7049], ["Al", 0.6309, 0.9792, 0.7911], ["O", 0.5842, 0.4787, 0.7449], ["Al", 0.5721, 0.5341, 0.7941], ["O", 0.3756, 0.2188, 0.8195], ["O", 0.1237, 0.5409, 0.8629], ["O", 0.0402, 0.355, 0.7379], ["O", 0.8229, 0.6897, 0.8334], ["O", 0.5215, 0.2082, 0.9521], ["O", 0.7173, 0.6635, 0.6976], ["P", 0.429, 0.2415, 0.6468], ["P", 0.5216, 0.1883, 0.907], ["P", 0.9737, 0.4209, 0.4909], ["O", 0.0546, 0.2682, 0.8503], ["O", 0.1395, 0.7784, 0.8637], ["O", 0.5292, 0.1984, 0.6201], ["Al", 0.141, 0.2069, 0.9507], ["O", 0.1024, 0.7656, 0.7179], ["P", 0.2109, 0.0242, 0.5413], ["O", 0.2116, 0.0894, 0.9746], ["Al", 0.8898, 0.0564, 0.686], ["Al", 0.374, 0.0677, 0.8085], ["O", 0.7775, 0.5092, 0.9651], ["O", 0.1762, 0.9695, 0.7048], ["P", 0.7565, 0.4414, 0.9261], ["O", 0.1363, 0.0794, 0.5084], ["O", 0.1326, 0.6362, 0.431], ["O", 0.6501, 0.1629, 0.8939], ["O", 0.3006, 0.9754, 0.8426], ["P", 0.6649, 0.1099, 0.7365], ["O", 0.4161, 0.9887, 0.4455], ["O", 0.4944, 0.664, 0.8118], ["O", 0.9317, 0.9872, 0.4501], ["O", 0.812, 0.1744, 0.59], ["O", 0.7312, 0.8308, 0.9476], ["P", 0.6199, 0.0091, 0.5231], ["O", 0.1983, 0.5579, 0.5693], ["O", 0.77, 0.0606, 0.9564], ["P", 0.9657, 0.4582, 0.758], ["Al", 0.1026, 0.4055, 0.8334], ["O", 0.0442, 0.5762, 0.6361], ["O", 0.2374, 0.388, 0.8065], ["O", 0.2504, 0.2801, 0.4609], ["O", 0.059, 0.0406, 0.8455], ["O", 0.5359, 0.9077, 0.512], ["O", 0.5119, 0.9996, 0.8229], ["O", 0.1317, 0.146, 0.9038], ["P", 0.7808, 0.7372, 0.7937], ["O", 0.9583, 0.8512, 0.5144], ["O", 0.1268, 0.8915, 0.7867], ["O", 0.58, 0.9049, 0.8998], ["O", 0.3074, 0.0708, 0.7612], ["O", 0.8863, 0.7691, 0.7684], ["O", 0.0022, 0.4244, 0.4444], ["O", 0.6216, 0.114, 0.4175], ["O", 0.6623, 0.698, 0.8944], ["P", 0.7371, 0.7003, 0.6542], ["P", 0.9934, 0.8829, 0.5555], ["O", 0.3984, 0.4433, 0.4293], ["P", 0.4139, 0.6685, 0.8479], ["O", 0.7003, 0.8446, 0.7998], ["O", 0.3628, 0.8973, 0.9828], ["O", 0.4686, 0.3562, 0.6698], ["Al", 0.1616, 0.007, 0.7551], ["O", 0.0685, 0.1371, 0.7595], ["O", 0.9981, 0.2856, 0.4972], ["O", 0.9043, 0.8919, 0.9922], ["O", 0.4583, 0.4216, 0.811], ["O", 0.6055, 0.6202, 0.4294], ["P", 0.9204, 0.1014, 0.5982], ["O", 0.6488, 0.7789, 0.6369], ["O", 0.2677, 0.5647, 0.9959], ["O", 0.9481, 0.458, 0.5796], ["O", 0.1265, 0.923, 0.5597], ["O", 0.1012, 0.3633, 0.6268], ["Al", 0.3292, 0.1834, 0.7235], ["O", 0.0375, 0.1637, 0.5944], ["O", 0.0139, 0.5727, 0.7418], ["O", 0.2089, 0.349, 0.9539], ["O", 0.7015, 0.4292, 0.6849], ["O", 0.311, 0.9531, 0.5237], ["O", 0.6456, 0.5002, 0.84], ["P", 0.1964, 0.4689, 0.5382], ["O", 0.7445, 0.9812, 0.5079], ["Al", 0.5324, 0.4418, 0.8734], ["O", 0.9775, 0.7793, 0.5823], ["O", 0.9939, 0.2268, 0.9641], ["O", 0.8315, 0.5052, 0.8947], ["O", 0.7358, 0.5707, 0.6301], ["Al", 0.8474, 0.8978, 0.4805], ["O", 0.2868, 0.6498, 0.8287], ["P", 0.083, 0.8759, 0.6927], ["O", 0.4333, 0.5655, 0.8762], ["Al", 0.1182, 0.2051, 0.4804], ["Al", 0.5692, 0.3665, 0.7081], ["Al", 0.397, 0.8945, 0.4853], ["O", 0.5669, 0.0143, 0.7437], ["O", 0.793, 0.314, 0.9326], ["O", 0.7058, 0.6345, 0.7749], ["Al", 0.7239, 0.5422, 0.7281], ["O", 0.3143, 0.2636, 0.6249], ["O", 0.6189, 0.0576, 0.5642], ["O", 0.9669, 0.1894, 0.6966], ["P", 0.1524, 0.659, 0.8425], ["Al", 0.657, 0.212, 0.5875], ["O", 0.9089, 0.1398, 0.8866], ["O", 0.7072, 0.2771, 0.4674], ["Al", 0.0359, 0.7232, 0.7612], ["O", 0.4384, 0.0859, 0.8962], ["O", 0.7453, 0.078, 0.7022], ["O", 0.7293, 0.0993, 0.7769], ["O", 0.396, 0.3792, 0.9989], ["P", 0.6226, 0.7963, 0.9219], ["Al", 0.1784, 0.2537, 0.5957], ["O", 0.1879, 0.2281, 0.7064], ["O", 0.9173, 0.9951, 0.5664], ["Al", 0.3644, 0.3876, 0.4749]]}, "structure_after_r2scan": {"lattice_angstrom": [[11.229, 0.0, 0.0], [0.0, 11.229, 0.0], [0.0, 0.0, 34.129]], "sites_fractional": [["Ge", 0.0026, 0.0231, 0.409], ["Ge", 0.2214, 0.2403, 0.4076], ["Ge", 0.0286, 0.5287, 0.4065], ["Ge", 0.2382, 0.7371, 0.4159], ["Ge", 0.4994, 0.0115, 0.4028], ["Ge", 0.7095, 0.2339, 0.4126], ["Ge", 0.5033, 0.5231, 0.405], ["Ge", 0.7144, 0.7237, 0.4105], ["Ge", 0.364, 0.1295, 0.3664], ["Ge", 0.3659, 0.6353, 0.3672], ["Ge", 0.8664, 0.1364, 0.3701], ["Ge", 0.8659, 0.6237, 0.371], ["Si", 0.1295, 0.388, 0.3663], ["Si", 0.1276, 0.8799, 0.3744], ["Si", 0.6213, 0.3822, 0.3699], ["Si", 0.6214, 0.8715, 0.3687], ["Si", 0.2436, 0.9959, 0.3291], ["Si", 0.2543, 0.5024, 0.327], ["Si", 0.7477, 0.9989, 0.3301], ["Si", 0.7506, 0.4963, 0.3291], ["Ge", 0.001, 0.2558, 0.3291], ["Ge", 0.0002, 0.7537, 0.3316], ["Ge", 0.4998, 0.2553, 0.3287], ["Ge", 0.4996, 0.7529, 0.3273], ["Ge", 0.1264, 0.1236, 0.2879], ["Ge", 0.3736, 0.3764, 0.2879], ["Ge", 0.1264, 0.6236, 0.2879], ["Ge", 0.3736, 0.8764, 0.2879], ["Ge", 0.6264, 0.1236, 0.2879], ["Ge", 0.8736, 0.3764, 0.2879], ["Ge", 0.6264, 0.6236, 0.2879], ["Ge", 0.8736, 0.8764, 0.2879], ["Ge", 0.0014, 0.9986, 0.2458], ["Ge", 0.2486, 0.2514, 0.2458], ["Ge", 0.0014, 0.4986, 0.2458], ["Ge", 0.2486, 0.7514, 0.2458], ["Ge", 0.5014, 0.9986, 0.2458], ["Ge", 0.7486, 0.2514, 0.2458], ["Ge", 0.5014, 0.4986, 0.2458], ["Ge", 0.7486, 0.7514, 0.2458], ["Ge", 0.3736, 0.1236, 0.2047], ["Ge", 0.3736, 0.6236, 0.2047], ["Ge", 0.8736, 0.1236, 0.2047], ["Ge", 0.8736, 0.6236, 0.2047], ["Si", 0.1264, 0.3764, 0.2047], ["Si", 0.1264, 0.8764, 0.2047], ["Si", 0.6264, 0.3764, 0.2047], ["Si", 0.6264, 0.8764, 0.2047], ["Si", 0.2486, 0.9986, 0.1645], ["Si", 0.2486, 0.4986, 0.1645], ["Si", 0.7486, 0.9986, 0.1645], ["Si", 0.7486, 0.4986, 0.1645], ["Ge", 0.0014, 0.2514, 0.1645], ["Ge", 0.0014, 0.7514, 0.1645], ["Ge", 0.5014, 0.2514, 0.1645], ["Ge", 0.5014, 0.7514, 0.1645], ["Ge", 0.1264, 0.1236, 0.1234], ["Ge", 0.3736, 0.3764, 0.1234], ["Ge", 0.1264, 0.6236, 0.1234], ["Ge", 0.3736, 0.8764, 0.1234], ["Ge", 0.6264, 0.1236, 0.1234], ["Ge", 0.8736, 0.3764, 0.1234], ["Ge", 0.6264, 0.6236, 0.1234], ["Ge", 0.8736, 0.8764, 0.1234], ["Ge", 0.0096, 0.9885, 0.0812], ["Ge", 0.2525, 0.2437, 0.0826], ["Ge", 0.0075, 0.4989, 0.0824], ["Ge", 0.2486, 0.7486, 0.0803], ["Ge", 0.5111, 0.995, 0.0814], ["Ge", 0.7468, 0.2464, 0.0838], ["Ge", 0.5022, 0.4961, 0.0775], ["Ge", 0.7504, 0.7469, 0.0788], ["Ge", 0.3795, 0.1144, 0.0431], ["Ge", 0.3685, 0.6253, 0.0342], ["Ge", 0.8878, 0.1311, 0.0472], ["Ge", 0.8942, 0.6307, 0.0394], ["Si", 0.1252, 0.3644, 0.0436], ["Si", 0.1281, 0.8686, 0.0383], ["Si", 0.6388, 0.3688, 0.0391], ["Si", 0.6336, 0.8799, 0.0358], ["Si", 0.2661, 0.988, 0.003], ["Si", 0.2595, 0.4153, 0.9921], ["Si", 0.761, 0.9311, 0.9807], ["Si", 0.8042, 0.461, 0.0096], ["Ge", 0.9526, 0.2942, 0.0074], ["Ge", 0.9981, 0.7664, 0.9898], ["Ge", 0.4929, 0.2504, 0.0016], ["Ge", 0.4699, 0.7876, 0.9991], ["P", 0.6025, 0.2282, 0.4958], ["O", 0.8803, 0.9971, 0.6322], ["O", 0.8756, 0.3758, 0.6493], ["O", 0.6849, 0.3081, 0.6141], ["O", 0.8087, 0.39, 0.7489], ["Al", 0.141, 0.8944, 0.8383], ["O", 0.607, 0.4434, 0.918], ["O", 0.4813, 0.2766, 0.4851], ["Al", 0.4368, 0.9237, 0.868], ["P", 0.7412, 0.3949, 0.6408], ["O", 0.7879, 0.7762, 0.4508], ["P", 0.0269, 0.1275, 0.8739], ["O", 0.6341, 0.2563, 0.5376], ["Al", 0.7247, 0.576, 0.8646], ["P", 0.344, 0.306, 0.7919], ["O", 0.0673, 0.7964, 0.6484], ["O", 0.1026, 0.1426, 0.4285], ["O", 0.303, 0.4475, 0.5156], ["Al", 0.7789, 0.1529, 0.9216], ["O", 0.3614, 0.2786, 0.7474], ["O", 0.8561, 0.4674, 0.4976], ["O", 0.9661, 0.4032, 0.7998], ["O", 0.5893, 0.1938, 0.7273], ["O", 0.2328, 0.0863, 0.5723], ["O", 0.0849, 0.4693, 0.5072], ["Al", 0.9799, 0.6882, 0.6229], ["P", 0.9864, 0.4212, 0.6172], ["O", 0.3898, 0.1171, 0.6767], ["O", 0.5904, 0.089, 0.4907], ["P", 0.0456, 0.1777, 0.7216], ["O", 0.0704, 0.6302, 0.7987], ["O", 0.1695, 0.3033, 0.5482], ["O", 0.4002, 0.7638, 0.8636], ["O", 0.832, 0.7148, 0.6362], ["O", 0.3122, 0.769, 0.4595], ["O", 0.5225, 0.735, 0.9506], ["O", 0.4667, 0.2811, 0.8844], ["O", 0.937, 0.8891, 0.7012], ["Al", 0.6093, 0.942, 0.7867], ["O", 0.5673, 0.4442, 0.7421], ["Al", 0.5539, 0.5027, 0.7916], ["O", 0.3618, 0.1913, 0.815], ["O", 0.1105, 0.5098, 0.857], ["O", 0.0151, 0.3051, 0.7371], ["O", 0.8028, 0.6582, 0.8302], ["O", 0.5024, 0.1903, 0.9513], ["O", 0.7642, 0.6055, 0.6951], ["P", 0.4123, 0.2092, 0.6428], ["P", 0.511, 0.1692, 0.9064], ["P", 0.9687, 0.4109, 0.4883], ["O", 0.0446, 0.2336, 0.8459], ["O", 0.1192, 0.7448, 0.86], ["O", 0.5092, 0.1644, 0.6153], ["Al", 0.1399, 0.2028, 0.9506], ["O", 0.0788, 0.7251, 0.7168], ["P", 0.208, 0.008, 0.5381], ["O", 0.2051, 0.0829, 0.9746], ["Al", 0.8679, 0.0145, 0.6816], ["Al", 0.3556, 0.0391, 0.8059], ["O", 0.766, 0.5058, 0.9643], ["O", 0.1539, 0.9258, 0.7028], ["P", 0.7393, 0.429, 0.9275], ["O", 0.1304, 0.0671, 0.5068], ["O", 0.122, 0.6355, 0.429], ["O", 0.6419, 0.1469, 0.8952], ["O", 0.2862, 0.9565, 0.8438], ["P", 0.6446, 0.0712, 0.7324], ["O", 0.4125, 0.9848, 0.4433], ["O", 0.4794, 0.6361, 0.8083], ["O", 0.9261, 0.9928, 0.4515], ["O", 0.7982, 0.133, 0.5822], ["O", 0.7228, 0.8316, 0.9458], ["P", 0.6182, 0.9792, 0.5195], ["O", 0.1801, 0.5215, 0.5728], ["O", 0.7586, 0.0612, 0.9619], ["P", 0.9401, 0.4066, 0.7564], ["Al", 0.0901, 0.3723, 0.8293], ["O", 0.0144, 0.5437, 0.6358], ["O", 0.2186, 0.3547, 0.7998], ["O", 0.2426, 0.2751, 0.4601], ["O", 0.0418, 0.0069, 0.8534], ["O", 0.5342, 0.8809, 0.5059], ["O", 0.494, 0.97, 0.8193], ["O", 0.1249, 0.1401, 0.9042], ["P", 0.7605, 0.701, 0.79], ["O", 0.966, 0.8265, 0.5084], ["O", 0.1242, 0.8707, 0.789], ["O", 0.568, 0.8829, 0.8962], ["O", 0.2942, 0.0399, 0.7576], ["O", 0.8663, 0.7306, 0.7647], ["O", 0.9993, 0.4184, 0.4425], ["O", 0.6243, 0.1039, 0.4128], ["O", 0.6603, 0.681, 0.8962], ["P", 0.7244, 0.6509, 0.6538], ["P", 0.0012, 0.8519, 0.5499], ["O", 0.4029, 0.4544, 0.4366], ["P", 0.3973, 0.6446, 0.8438], ["O", 0.6789, 0.8076, 0.7949], ["O", 0.3615, 0.8945, 0.9823], ["O", 0.4548, 0.3211, 0.6664], ["Al", 0.1514, 0.9688, 0.7528], ["O", 0.0504, 0.092, 0.7562], ["O", 0.9855, 0.2742, 0.4936], ["O", 0.8912, 0.8934, 0.995], ["O", 0.437, 0.3963, 0.8054], ["O", 0.6024, 0.6249, 0.4286], ["P", 0.9065, 0.0654, 0.5946], ["O", 0.6097, 0.7109, 0.6529], ["O", 0.2698, 0.5608, 0.9969], ["O", 0.9296, 0.4216, 0.5786], ["O", 0.1336, 0.8941, 0.5529], ["O", 0.0851, 0.3331, 0.6263], ["Al", 0.3128, 0.1501, 0.7193], ["O", 0.0211, 0.1328, 0.5956], ["O", 0.9827, 0.5192, 0.7369], ["O", 0.2106, 0.3432, 0.9548], ["O", 0.6836, 0.386, 0.6832], ["O", 0.317, 0.9539, 0.5199], ["O", 0.6241, 0.4774, 0.8399], ["P", 0.1859, 0.4397, 0.5396], ["O", 0.7458, 0.9448, 0.5105], ["Al", 0.5167, 0.4244, 0.8754], ["O", 0.9899, 0.7448, 0.5754], ["O", 0.992, 0.2313, 0.9624], ["O", 0.8123, 0.481, 0.8936], ["O", 0.7176, 0.5254, 0.6277], ["Al", 0.8516, 0.8852, 0.4782], ["O", 0.2712, 0.6258, 0.824], ["P", 0.0592, 0.8339, 0.6908], ["O", 0.4135, 0.5431, 0.8732], ["Al", 0.1121, 0.1968, 0.4803], ["Al", 0.5474, 0.3294, 0.7066], ["Al", 0.3933, 0.8847, 0.4812], ["O", 0.5478, 0.9744, 0.7389], ["O", 0.7725, 0.3026, 0.9373], ["O", 0.6892, 0.5953, 0.7714], ["Al", 0.7119, 0.4956, 0.7258], ["O", 0.297, 0.2392, 0.6227], ["O", 0.6007, 0.0269, 0.5603], ["O", 0.95, 0.1438, 0.6928], ["P", 0.1359, 0.6296, 0.837], ["Al", 0.6413, 0.1753, 0.5834], ["O", 0.8996, 0.1307, 0.8901], ["O", 0.6982, 0.2685, 0.4658], ["Al", 0.0039, 0.6638, 0.7549], ["O", 0.4321, 0.0653, 0.8944], ["O", 0.7246, 0.0429, 0.6977], ["O", 0.71, 0.0596, 0.7725], ["O", 0.398, 0.3765, 0.9983], ["P", 0.6161, 0.7835, 0.9215], ["Al", 0.1606, 0.2246, 0.5944], ["O", 0.1684, 0.189, 0.7037], ["O", 0.9228, 0.9594, 0.5634], ["Al", 0.3622, 0.3726, 0.4765]]}, "definitions": "The barrier for holes is the channel's valence edge less the insulator's, and that for electrons is the insulator's conduction edge less the channel's. By our own rule, the glass's valence edge passes over one filled level for every 20 anions, which in oxides usually puts it 0.2 to 0.7 eV under the highest, and with nitrogen can put it further. Its conduction edge passes over up to as many empty levels that are spread over fewer than ten atoms.", "run_times": ["r²SCAN and HSE06 on the channel's crystal in our DFT code (8 atoms): 227 s on 16 vCPUs (AMD EPYC).", "melt, quench and vibrations of the glass with PET-MAD, 6 runs (114 atoms): 1,860 to 2,666 s each on 4 vCPUs (AMD EPYC, Intel Xeon).", "r²SCAN relaxation of the glass in our DFT code, 6 runs (114 atoms): 264 to 468 s each on 16 vCPUs (AMD EPYC, Intel Xeon).", "levels of the glass in our DFT code, once with HSE06 and twice with dielectric-dependent PBE0, 6 runs (114 atoms): 201 to 422 s each on 16 vCPUs (AMD EPYC).", "melt and quench of the insulator on the channel with PET-MAD, 10 runs (242 atoms): 917 to 1,650 s each on 16 vCPUs (AMD EPYC).", "r²SCAN relaxation of the stack in our DFT code, 10 runs (242 atoms): 209 to 518 s each on 16 vCPUs (AMD EPYC, Intel Xeon)."]}